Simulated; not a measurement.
{"material": "monolayer phosphorene on TiSe₂", "family": "contacts to monolayer semiconductors", "design": {"channel": "phosphorene", "contact": "TiSe2", "face": null}, "system": "monolayer phosphorene on TiSe₂", "channel": "phosphorene", "contact": "TiSe₂", "contact_structure": "1T", "contact_face": "(0001)", "method": "One unstrained sheet on a slab of the contact, relaxed in r²SCAN+rVV10 by our DFT code, with 0.1 eV of Gaussian smearing, from a structure that the learned potential PET-MAD had chosen and relaxed. The free sheet's HSE06 band edges, with spin–orbit shifts from r²SCAN in VASP, are placed by the electrostatic potential at the sheet's innermost atoms. The values are the cells' weighted mean.", "check_against_measurements": {"summary": "Against published spectra of 18 monolayers on clean conductors (such as those of Bruix et al.), hole barriers were 0.20 eV off (root mean square, and 0.64 at worst), and the change from one channel to another 0.13 eV off, while three monolayer transistors' electron barriers (Xing et al. and Liu et al.) were 0.16 to 0.63 eV under the calculated ones. The change from one contact to another is much less sure: in those spectra it was 0.23 eV off, no better than predicting no change (0.20), and in devices, mostly of thicker flakes that were calculated as one sheet, it was 0.34 eV off against 0.42, a gain that rests on one laboratory's series, with only 5 of 14 large calculated changes measured at half their size or more. One more measured contact gave no result, as its relaxation didn't settle. A later comparison, with one spectrum each of MoSSe, WSSe, PtTe₂, phosphorene, arsenene and PbI₂ (such as that of Sakano et al.), was worse: their hole barriers were 0.38 eV off (0.73 for phosphorene), and a change of channel 0.41 eV, against 0.73 for predicting none. Beyond those, only the dichalcogenides of Mo and W, PtSe₂, InSe and GaSe were compared. The other properties, the metallic compounds and most of the other contacts weren't.", "properties": {"electron barrier": {"bar": "missed, with an error of 0.23 eV in a change of contact in spectra, against 0.20 for predicting no change, though it met the bar in devices and, over all the spectra, for a change of channel", "least_change_taken_as_resolved": "0.45 eV"}, "hole barrier": {"bar": "missed, with an error of 0.23 eV in a change of contact in spectra, against 0.20 for predicting no change, though it met the bar in devices and, over all the spectra, for a change of channel", "least_change_taken_as_resolved": "0.45 eV"}}, "failed": {"a barrier's change between two contacts, against spectra": "an error in a change of 0.23 eV, against a bar of 0.40 and 0.20 for predicting no change, though it beat that against devices"}}, "limits": "This is an ideal, clean and static contact to an undoped sheet, unlike a metal that is evaporated straight onto one. The free sheet's edges are moved rigidly, which leaves out the contact's screening of the gap and the mixing of their states. Barriers read from transistors can be far lower. Only pure Fe, Co and Ni have spin, and no charge density wave is looked for, though a contact's free top layer can relax into one. The sheet can shift one thin slab's work function by up to about 0.3 eV.", "definitions": "The electron barrier is the sheet's conduction edge less the Fermi level, and the hole barrier the Fermi level less its valence edge. The spacing is between the two facing planes of atoms. The work of separation parts the two without letting either relax.", "free_sheet": {"structure": "black phosphorus", "lattice_A": [3.287, 4.587], "ionisation_energy_eV": 5.432, "electron_affinity_eV": 3.915}, "values": {"electron_barrier_eV": 1.261, "hole_barrier_eV": 0.256, "work_function_of_slab_underside_eV": 5.504, "vacuum_level_change_on_adding_sheet_eV": -0.298, "rigid_work_of_separation_J_per_m2": 0.306, "spacing_between_outer_planes_A": 3.375}, "cells": [{"contact_thickness": "2 layers", "contact_strains": [0.041, -0.032], "area_A2": 120.59, "weight": 0.529, "values": {"electron_barrier_eV": 1.263, "hole_barrier_eV": 0.254, "work_function_of_slab_underside_eV": 5.509, "vacuum_level_change_on_adding_sheet_eV": -0.301, "rigid_work_of_separation_J_per_m2": 0.305, "spacing_between_outer_planes_A": 3.374}, "largest_force_eV_per_A": 0.025, "structure_from_learned_potential": {"cell_A": [[0.0, 9.173, 0.0], [-13.147, 0.0, 0.0], [0.0, 0.0, 28.754]], "symbols": ["P", "P", "P", "P", "P", "P", "P", "P", "P", "P", "P", "P", "P", "P", "P", "P", "P", "P", "P", "P", "P", "P", "P", "P", "P", "P", "P", "P", "P", "P", "P", "P", "Se", "Se", "Se", "Se", "Se", "Se", "Se", "Se", "Se", "Se", "Se", "Ti", "Ti", "Ti", "Ti", "Ti", "Ti", "Ti", "Ti", "Ti", "Ti", "Ti", "Se", "Se", "Se", "Se", "Se", "Se", "Se", "Se", "Se", "Se", "Se", "Se", "Se", "Se", "Se", "Se", "Se", "Se", "Se", "Se", "Se", "Se", "Ti", "Ti", "Ti", "Ti", "Ti", "Ti", "Ti", "Ti", "Ti", "Ti", "Ti", "Se", "Se", "Se", "Se", "Se", "Se", "Se", "Se", "Se", "Se", "Se"], "positions_A": [[-10.336, 8.297, 21.683], [-8.691, 9.756, 21.642], [-8.71, 10.585, 19.563], [-10.337, 12.069, 19.621], [-10.327, 12.854, 21.717], [-8.681, 14.316, 21.693], [-8.704, 15.153, 19.619], [-10.355, 16.6, 19.624], [-7.047, 8.296, 21.66], [-5.401, 9.751, 21.618], [-5.408, 10.574, 19.538], [-7.055, 12.044, 19.545], [-7.04, 12.854, 21.632], [-5.406, 14.32, 21.624], [-5.418, 15.158, 19.548], [-7.066, 16.625, 19.59], [-3.768, 8.281, 21.619], [-2.125, 9.737, 21.618], [-2.1, 10.587, 19.549], [-3.756, 12.039, 19.551], [-3.772, 12.853, 21.637], [-2.134, 14.317, 21.69], [-2.118, 15.122, 19.603], [-3.754, 16.606, 19.548], [-0.483, 8.282, 21.639], [1.158, 9.744, 21.651], [1.17, 10.599, 19.584], [-0.467, 12.066, 19.633], [-0.488, 12.854, 21.726], [1.165, 14.311, 21.754], [1.17, 15.113, 19.668], [-0.468, 16.578, 19.58], [-2.345, 6.571, 16.15], [-1.155, 3.236, 16.153], [0.049, -0.096, 16.161], [-5.924, 7.398, 16.15], [-4.74, 4.067, 16.149], [-3.541, 0.732, 16.16], [-9.504, 8.239, 16.155], [-8.314, 4.891, 16.149], [-7.123, 1.561, 16.147], [-11.901, 5.735, 16.153], [-10.71, 2.394, 16.148], [-4.326, 6.023, 14.622], [-3.132, 2.693, 14.633], [-1.921, 8.534, 14.638], [-7.913, 6.856, 14.63], [-6.707, 3.52, 14.622], [-5.507, 0.185, 14.63], [-11.492, 7.697, 14.64], [-10.287, 4.356, 14.63], [-9.098, 1.015, 14.62], [-0.734, 5.194, 14.633], [-12.691, 1.856, 14.626], [-2.743, 4.682, 13.118], [-1.552, 1.347, 13.118], [-0.355, 7.187, 13.124], [-6.332, 5.516, 13.114], [-5.134, 2.178, 13.114], [-3.937, 8.021, 13.12], [-9.919, 6.351, 13.12], [-8.724, 3.013, 13.113], [-7.524, 8.849, 13.118], [-12.307, 3.85, 13.121], [-11.114, 0.51, 13.118], [-2.39, 6.671, 10.042], [-1.195, 3.336, 10.042], [0.0, 0.0, 10.042], [-5.976, 7.505, 10.042], [-4.781, 4.17, 10.042], [-3.585, 0.834, 10.042], [-9.561, 8.339, 10.042], [-8.366, 5.004, 10.042], [-7.171, 1.668, 10.042], [-11.951, 5.837, 10.042], [-10.756, 2.502, 10.042], [-4.382, 6.115, 8.518], [-3.187, 2.78, 8.518], [-1.992, 8.617, 8.518], [-7.968, 6.949, 8.518], [-6.772, 3.614, 8.518], [-5.577, 0.278, 8.518], [-11.553, 7.783, 8.518], [-10.358, 4.448, 8.518], [-9.163, 1.112, 8.518], [-0.797, 5.282, 8.518], [-12.748, 1.946, 8.518], [-2.789, 4.726, 7.0], [-1.594, 1.39, 7.0], [-0.398, 7.227, 7.0], [-6.374, 5.559, 7.0], [-5.179, 2.224, 7.0], [-3.984, 8.061, 7.0], [-9.96, 6.393, 7.0], [-8.764, 3.058, 7.0], [-7.569, 8.895, 7.0], [-12.35, 3.892, 7.0], [-11.155, 0.556, 7.0]]}, "structure_after_dft": {"cell_A": [[0.0, 9.173, 0.0], [-13.147, 0.0, 0.0], [0.0, 0.0, 28.754]], "symbols": ["P", "P", "P", "P", "P", "P", "P", "P", "P", "P", "P", "P", "P", "P", "P", "P", "P", "P", "P", "P", "P", "P", "P", "P", "P", "P", "P", "P", "P", "P", "P", "P", "Se", "Se", "Se", "Se", "Se", "Se", "Se", "Se", "Se", "Se", "Se", "Ti", "Ti", "Ti", "Ti", "Ti", "Ti", "Ti", "Ti", "Ti", "Ti", "Ti", "Se", "Se", "Se", "Se", "Se", "Se", "Se", "Se", "Se", "Se", "Se", "Se", "Se", "Se", "Se", "Se", "Se", "Se", "Se", "Se", "Se", "Se", "Ti", "Ti", "Ti", "Ti", "Ti", "Ti", "Ti", "Ti", "Ti", "Ti", "Ti", "Se", "Se", "Se", "Se", "Se", "Se", "Se", "Se", "Se", "Se", "Se"], "positions_A": [[-10.331, 8.293, 21.648], [-8.685, 9.76, 21.613], [-8.702, 10.583, 19.518], [-10.332, 12.073, 19.567], [-10.324, 12.859, 21.676], [-8.679, 14.328, 21.65], [-8.704, 15.156, 19.558], [-10.353, 16.616, 19.57], [-7.042, 8.29, 21.613], [-5.397, 9.754, 21.582], [-5.4, 10.579, 19.489], [-7.051, 12.055, 19.504], [-7.038, 12.859, 21.607], [-5.403, 14.333, 21.595], [-5.416, 15.152, 19.499], [-7.064, 16.632, 19.526], [-3.763, 8.278, 21.577], [-2.121, 9.745, 21.592], [-2.094, 10.586, 19.507], [-3.749, 12.05, 19.508], [-3.768, 12.856, 21.611], [-2.128, 14.328, 21.653], [-2.113, 15.12, 19.55], [-3.752, 16.611, 19.49], [-0.478, 8.28, 21.611], [1.164, 9.751, 21.626], [1.177, 10.59, 19.539], [-0.458, 12.068, 19.572], [-0.481, 12.857, 21.68], [1.169, 14.323, 21.707], [1.173, 15.123, 19.607], [-0.468, 16.593, 19.533], [-2.357, 6.546, 16.153], [-1.169, 3.211, 16.159], [0.033, -0.119, 16.174], [-5.933, 7.374, 16.153], [-4.751, 4.042, 16.16], [-3.557, 0.707, 16.167], [-9.514, 8.214, 16.165], [-8.326, 4.865, 16.16], [-7.132, 1.534, 16.151], [-11.915, 5.707, 16.159], [-10.719, 2.369, 16.152], [-4.352, 6.03, 14.633], [-3.155, 2.698, 14.644], [-1.956, 8.544, 14.65], [-7.937, 6.861, 14.644], [-6.734, 3.527, 14.633], [-5.538, 0.192, 14.631], [-11.522, 7.706, 14.657], [-10.317, 4.366, 14.638], [-9.126, 1.023, 14.63], [-0.763, 5.203, 14.637], [-12.717, 1.865, 14.644], [-2.761, 4.657, 13.127], [-1.569, 1.324, 13.128], [-0.37, 7.167, 13.136], [-6.348, 5.492, 13.122], [-5.152, 2.155, 13.122], [-3.953, 7.996, 13.127], [-9.935, 6.33, 13.133], [-8.74, 2.989, 13.124], [-7.543, 8.823, 13.125], [-12.324, 3.824, 13.132], [-11.133, 0.486, 13.129], [-2.39, 6.671, 10.081], [-1.195, 3.336, 10.081], [0.0, 0.0, 10.081], [-5.976, 7.505, 10.081], [-4.781, 4.17, 10.081], [-3.585, 0.834, 10.081], [-9.561, 8.339, 10.081], [-8.366, 5.004, 10.081], [-7.171, 1.668, 10.081], [-11.951, 5.837, 10.081], [-10.756, 2.502, 10.081], [-4.382, 6.115, 8.565], [-3.187, 2.78, 8.565], [-1.992, 8.617, 8.565], [-7.968, 6.949, 8.565], [-6.772, 3.614, 8.565], [-5.577, 0.278, 8.565], [-11.553, 7.783, 8.565], [-10.358, 4.448, 8.565], [-9.163, 1.112, 8.565], [-0.797, 5.282, 8.565], [-12.748, 1.946, 8.565], [-2.789, 4.726, 7.043], [-1.594, 1.39, 7.043], [-0.398, 7.227, 7.043], [-6.374, 5.559, 7.043], [-5.179, 2.224, 7.043], [-3.984, 8.061, 7.043], [-9.96, 6.393, 7.043], [-8.764, 3.058, 7.043], [-7.569, 8.895, 7.043], [-12.35, 3.892, 7.043], [-11.155, 0.556, 7.043]]}}, {"contact_thickness": "2 layers", "contact_strains": [0.0117, -0.0218], "area_A2": 150.74, "weight": 0.471, "values": {"electron_barrier_eV": 1.258, "hole_barrier_eV": 0.259, "work_function_of_slab_underside_eV": 5.497, "vacuum_level_change_on_adding_sheet_eV": -0.294, "rigid_work_of_separation_J_per_m2": 0.307, "spacing_between_outer_planes_A": 3.376}, "largest_force_eV_per_A": 0.038, "structure_from_learned_potential": {"cell_A": [[0.0, 9.173, 0.0], [-16.433, 0.0, 0.0], [0.0, 0.0, 28.799]], "symbols": ["P", "P", "P", "P", "P", "P", "P", "P", "P", "P", "P", "P", "P", "P", "P", "P", "P", "P", "P", "P", "P", "P", "P", "P", "P", "P", "P", "P", "P", "P", "P", "P", "P", "P", "P", "P", "P", "P", "P", "P", "Se", "Se", "Se", "Se", "Se", "Se", "Se", "Se", "Se", "Se", "Se", "Se", "Se", "Se", "Ti", "Ti", "Ti", "Ti", "Ti", "Ti", "Ti", "Ti", "Ti", "Ti", "Ti", "Ti", "Ti", "Ti", "Se", "Se", "Se", "Se", "Se", "Se", "Se", "Se", "Se", "Se", "Se", "Se", "Se", "Se", "Se", "Se", "Se", "Se", "Se", "Se", "Se", "Se", "Se", "Se", "Se", "Se", "Se", "Se", "Ti", "Ti", "Ti", "Ti", "Ti", "Ti", "Ti", "Ti", "Ti", "Ti", "Ti", "Ti", "Ti", "Ti", "Se", "Se", "Se", "Se", "Se", "Se", "Se", "Se", "Se", "Se", "Se", "Se", "Se", "Se"], "positions_A": [[-19.468, 6.079, 21.698], [-17.83, 7.545, 21.685], [-17.832, 8.399, 19.617], [-19.463, 9.873, 19.691], [-19.468, 10.642, 21.792], [-17.814, 12.102, 21.799], [-17.82, 12.911, 19.716], [-19.468, 14.36, 19.647], [-16.178, 6.097, 21.72], [-14.532, 7.554, 21.672], [-14.554, 8.375, 19.59], [-16.183, 9.861, 19.638], [-16.163, 10.645, 21.735], [-14.522, 12.111, 21.707], [-14.549, 12.956, 19.636], [-16.204, 14.401, 19.663], [-12.893, 6.088, 21.69], [-11.242, 7.539, 21.654], [-11.25, 8.358, 19.573], [-12.896, 9.83, 19.569], [-12.882, 10.649, 21.652], [-11.249, 12.115, 21.644], [-11.261, 12.956, 19.571], [-12.909, 14.426, 19.617], [-9.61, 6.066, 21.651], [-7.964, 7.519, 21.652], [-7.942, 8.371, 19.585], [-9.599, 9.822, 19.579], [-9.615, 10.648, 21.66], [-7.977, 12.111, 21.696], [-7.962, 12.915, 19.609], [-9.597, 14.404, 19.576], [-6.323, 6.061, 21.655], [-4.686, 7.524, 21.671], [-4.661, 8.395, 19.612], [-6.31, 9.85, 19.656], [-6.336, 10.644, 21.748], [-4.686, 12.104, 21.79], [-4.668, 12.889, 19.696], [-6.302, 14.363, 19.594], [-2.378, 6.502, 16.194], [-1.206, 3.214, 16.19], [-0.034, -0.062, 16.182], [-5.905, 7.154, 16.198], [-4.73, 3.879, 16.19], [-3.559, 0.598, 16.187], [-9.428, 7.805, 16.197], [-8.252, 4.532, 16.186], [-7.086, 1.26, 16.191], [-12.946, 8.456, 16.186], [-11.768, 5.18, 16.189], [-10.606, 1.908, 16.189], [-15.284, 5.84, 16.193], [-14.118, 2.552, 16.188], [-4.316, 5.853, 14.663], [-3.144, 2.574, 14.656], [-1.974, 8.464, 14.647], [-7.835, 6.508, 14.661], [-6.67, 3.228, 14.654], [-5.5, 9.124, 14.663], [-11.356, 7.152, 14.657], [-10.194, 3.874, 14.652], [-9.019, 0.603, 14.662], [-14.88, 7.803, 14.649], [-13.715, 4.525, 14.662], [-12.533, 1.254, 14.651], [-0.799, 5.189, 14.668], [-16.051, 1.911, 14.653], [-2.759, 4.556, 13.134], [-1.587, 1.279, 13.129], [-0.411, 7.169, 13.129], [-6.28, 5.212, 13.134], [-5.107, 1.933, 13.133], [-3.936, 7.83, 13.129], [-9.8, 5.864, 13.133], [-8.627, 2.586, 13.129], [-7.454, 8.486, 13.131], [-13.32, 6.513, 13.132], [-12.15, 3.241, 13.127], [-10.974, 9.136, 13.128], [-15.671, 3.899, 13.132], [-14.498, 0.618, 13.125], [-2.348, 6.552, 10.063], [-1.174, 3.276, 10.063], [0.0, 0.0, 10.063], [-5.869, 7.207, 10.063], [-4.695, 3.931, 10.063], [-3.521, 0.655, 10.063], [-9.39, 7.863, 10.063], [-8.217, 4.586, 10.063], [-7.043, 1.31, 10.063], [-12.912, 8.518, 10.063], [-11.738, 5.242, 10.063], [-10.564, 1.966, 10.063], [-15.259, 5.897, 10.063], [-14.086, 2.621, 10.063], [-4.304, 5.897, 8.528], [-3.13, 2.621, 8.528], [-1.956, 8.518, 8.528], [-7.825, 6.552, 8.528], [-6.652, 3.276, 8.528], [-5.478, 9.173, 8.528], [-11.347, 7.207, 8.528], [-10.173, 3.931, 8.528], [-8.999, 0.655, 8.528], [-14.868, 7.863, 8.528], [-13.694, 4.586, 8.528], [-12.52, 1.31, 8.528], [-0.782, 5.242, 8.528], [-16.042, 1.966, 8.528], [-2.739, 4.586, 7.0], [-1.565, 1.31, 7.0], [-0.391, 7.207, 7.0], [-6.26, 5.242, 7.0], [-5.086, 1.966, 7.0], [-3.913, 7.863, 7.0], [-9.782, 5.897, 7.0], [-8.608, 2.621, 7.0], [-7.434, 8.518, 7.0], [-13.303, 6.552, 7.0], [-12.129, 3.276, 7.0], [-10.956, 9.173, 7.0], [-15.651, 3.931, 7.0], [-14.477, 0.655, 7.0]]}, "structure_after_dft": {"cell_A": [[0.0, 9.173, 0.0], [-16.433, 0.0, 0.0], [0.0, 0.0, 28.799]], "symbols": ["P", "P", "P", "P", "P", "P", "P", "P", "P", "P", "P", "P", "P", "P", "P", "P", "P", "P", "P", "P", "P", "P", "P", "P", "P", "P", "P", "P", "P", "P", "P", "P", "P", "P", "P", "P", "P", "P", "P", "P", "Se", "Se", "Se", "Se", "Se", "Se", "Se", "Se", "Se", "Se", "Se", "Se", "Se", "Se", "Ti", "Ti", "Ti", "Ti", "Ti", "Ti", "Ti", "Ti", "Ti", "Ti", "Ti", "Ti", "Ti", "Ti", "Se", "Se", "Se", "Se", "Se", "Se", "Se", "Se", "Se", "Se", "Se", "Se", "Se", "Se", "Se", "Se", "Se", "Se", "Se", "Se", "Se", "Se", "Se", "Se", "Se", "Se", "Se", "Se", "Ti", "Ti", "Ti", "Ti", "Ti", "Ti", "Ti", "Ti", "Ti", "Ti", "Ti", "Ti", "Ti", "Ti", "Se", "Se", "Se", "Se", "Se", "Se", "Se", "Se", "Se", "Se", "Se", "Se", "Se", "Se"], "positions_A": [[-19.464, 6.079, 21.69], [-17.823, 7.552, 21.68], [-17.823, 8.386, 19.592], [-19.452, 9.87, 19.645], [-19.463, 10.644, 21.759], [-17.812, 12.111, 21.77], [-17.821, 12.922, 19.673], [-19.466, 14.382, 19.619], [-16.171, 6.093, 21.703], [-14.524, 7.56, 21.653], [-14.548, 8.373, 19.556], [-16.18, 9.864, 19.605], [-16.16, 10.647, 21.714], [-14.519, 12.119, 21.686], [-14.552, 12.955, 19.596], [-16.203, 14.415, 19.625], [-12.885, 6.085, 21.655], [-11.236, 7.546, 21.621], [-11.243, 8.365, 19.526], [-12.894, 9.843, 19.536], [-12.879, 10.65, 21.635], [-11.245, 12.124, 21.625], [-11.262, 12.949, 19.531], [-12.91, 14.429, 19.566], [-9.605, 6.066, 21.614], [-7.96, 7.53, 21.624], [-7.934, 8.374, 19.54], [-9.591, 9.837, 19.536], [-9.61, 10.649, 21.636], [-7.971, 12.12, 21.672], [-7.956, 12.913, 19.567], [-9.596, 14.407, 19.524], [-6.321, 6.062, 21.634], [-4.682, 7.535, 21.662], [-4.652, 8.386, 19.582], [-6.296, 9.855, 19.605], [-6.33, 10.646, 21.713], [-4.681, 12.114, 21.758], [-4.662, 12.898, 19.652], [-6.3, 14.378, 19.555], [-2.373, 6.503, 16.221], [-1.199, 3.212, 16.211], [-0.024, -0.064, 16.198], [-5.907, 7.157, 16.22], [-4.729, 3.878, 16.205], [-3.557, 0.598, 16.205], [-9.426, 7.805, 16.207], [-8.249, 4.532, 16.194], [-7.085, 1.26, 16.206], [-12.938, 8.453, 16.195], [-11.758, 5.181, 16.196], [-10.598, 1.908, 16.203], [-15.275, 5.839, 16.21], [-14.108, 2.552, 16.207], [-4.327, 5.862, 14.687], [-3.149, 2.583, 14.675], [-1.982, 8.471, 14.671], [-7.844, 6.516, 14.673], [-6.678, 3.235, 14.665], [-5.506, 9.134, 14.68], [-11.365, 7.154, 14.66], [-10.198, 3.881, 14.659], [-9.026, 0.608, 14.67], [-14.886, 7.809, 14.659], [-13.72, 4.529, 14.673], [-12.536, 1.26, 14.662], [-0.804, 5.197, 14.689], [-16.058, 1.916, 14.671], [-2.752, 4.561, 13.158], [-1.58, 1.279, 13.152], [-0.409, 7.169, 13.148], [-6.27, 5.217, 13.151], [-5.099, 1.934, 13.151], [-3.93, 7.832, 13.15], [-9.791, 5.864, 13.141], [-8.619, 2.587, 13.14], [-7.448, 8.488, 13.144], [-13.316, 6.512, 13.141], [-12.144, 3.241, 13.138], [-10.968, 9.139, 13.137], [-15.666, 3.9, 13.15], [-14.492, 0.619, 13.141], [-2.348, 6.552, 10.085], [-1.174, 3.276, 10.085], [0.0, 0.0, 10.085], [-5.869, 7.207, 10.085], [-4.695, 3.931, 10.085], [-3.521, 0.655, 10.085], [-9.39, 7.863, 10.085], [-8.217, 4.586, 10.085], [-7.043, 1.31, 10.085], [-12.912, 8.518, 10.085], [-11.738, 5.242, 10.085], [-10.564, 1.966, 10.085], [-15.259, 5.897, 10.085], [-14.086, 2.621, 10.085], [-4.304, 5.897, 8.558], [-3.13, 2.621, 8.558], [-1.956, 8.518, 8.558], [-7.825, 6.552, 8.558], [-6.652, 3.276, 8.558], [-5.478, 9.173, 8.558], [-11.347, 7.207, 8.558], [-10.173, 3.931, 8.558], [-8.999, 0.655, 8.558], [-14.868, 7.863, 8.558], [-13.694, 4.586, 8.558], [-12.52, 1.31, 8.558], [-0.782, 5.242, 8.558], [-16.042, 1.966, 8.558], [-2.739, 4.586, 7.024], [-1.565, 1.31, 7.024], [-0.391, 7.207, 7.024], [-6.26, 5.242, 7.024], [-5.086, 1.966, 7.024], [-3.913, 7.863, 7.024], [-9.782, 5.897, 7.024], [-8.608, 2.621, 7.024], [-7.434, 8.518, 7.024], [-13.303, 6.552, 7.024], [-12.129, 3.276, 7.024], [-10.956, 9.173, 7.024], [-15.651, 3.931, 7.024], [-14.477, 0.655, 7.024]]}}], "notes_on_the_results": {"notes": ["in the slab's own method the sheet's valence edge lies at −0.02 eV from the Fermi level, so with 0.1 eV of smearing holes enter that band and hold the Fermi level there; the hole barrier uses HSE06's edge with its spin–orbit shift, which lies at −0.24 eV from that one"]}, "run_times": ["starting structure from the learned potential PET-MAD, 2 runs (98 to 124 atoms): 30 to 32 s each on 16 vCPUs (AMD EPYC).", "r²SCAN+rVV10 relaxation in our DFT code, 2 runs (98 to 124 atoms): 325 to 886 s each on 60 vCPUs (AMD EPYC).", "r²SCAN+rVV10 single point in our DFT code, 2 runs (98 to 124 atoms): 81 to 160 s each on 60 vCPUs (AMD EPYC).", "r²SCAN+rVV10 single points on the whole and its two parts in our DFT code, 2 runs (98 to 124 atoms): 103 to 165 s each on 60 vCPUs (AMD EPYC)."]}